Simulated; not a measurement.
{"formula": "SrCaTi2O6", "space_group": "Cmcm", "property": "electronic permittivity and Born charges", "method": {"name": "HSE06 perturbation theory, with the ions held, on the structure from r²SCAN", "program": "dft", "known_error": "In our tests of HSE06 on 19 crystals without moments, the electronic permittivity was typically 2% from the measured one, and at worst 35% too low."}, "notes": ["The indices and the reflectance, at normal incidence, hold well below the gap and above the vibrations, and the polarisability is by Clausius and Mossotti's relation. A single permittivity is a mean over directions, and the single index and the reflectance follow from the mean electronic permittivity. The principal indices are listed lowest first, and the birefringence is their spread.", "Tensors have x along a and y in the plane of a and b, and a Born tensor is that of the atom at its site's listed position, with a row for each direction of the field. An element's sites are numbered in the structure's order.", "The remaining notes are on the crystal's structure and ground state.", "The gap in r²SCAN is typically 20 to 30% too narrow, by our tests."], "caution": "Some of these results are doubtful; see the notes after them.", "values": {"electronic_permittivity": 5.07, "refractive_index": 2.25, "principal_refractive_indices": [2.242, 2.247, 2.269], "birefringence": 0.026, "reflectance_below_the_gap": 0.148, "electronic_polarisability_Å3_per_formula_unit": 15.9, "electronic_permittivity_tensor": [[5.03, 0, 0], [0, 5.15, 0], [0, 0, 5.05]], "born_charges_e": [{"site": "Sr", "mean": 2.48, "tensor": [[2.55, 0, 0], [0, 2.39, 0], [0, 0, 2.51]]}, {"site": "Ca", "mean": 2.48, "tensor": [[2.33, 0, 0], [0, 2.68, 0], [0, 0, 2.44]]}, {"site": "Ti", "mean": 6.76, "tensor": [[6.64, -0.36, -0.45], [0.36, 6.94, -0.03], [0.5, -0.1, 6.71]]}, {"site": "O1", "mean": -3.12, "tensor": [[-1.9, 0, 0], [0, -5.56, -0.02], [0, -0.05, -1.91]]}, {"site": "O2", "mean": -3.05, "tensor": [[-5.26, 0, 0], [0, -1.98, -0.04], [0, -0.04, -1.92]]}, {"site": "O3", "mean": -3.07, "tensor": [[-1.92, -0.04, 0], [0.05, -1.94, 0], [0, 0, -5.34]]}]}, "structure": {"cell": {"a": 7.717, "b": 7.737, "c": 7.742}, "sites": [["Sr", "4c", 0, 0.0093, 0.25], ["Ca", "4c", 0, 0.5115, 0.25], ["Ti", "8d", 0.25, 0.25, 0], ["O", "8e", 0.2229, 0, 0], ["O", "8f", 0, 0.2815, 0.0389], ["O", "8g", 0.2105, 0.7424, 0.25]], "relaxed_in": "r²SCAN", "starting_structure": "a calculated one from the Materials Project"}, "ground_state": {"method": "r²SCAN", "program": "dft", "energy_above_hull_meV_per_atom": 15, "magnetic_order": "none"}, "notes_on_the_results": {"notes": ["The structure's stability wasn't tested in HSE06. In r²SCAN a vibration at Γ is imaginary, at 112i cm⁻¹."]}, "run_times": {"this_property": ["HSE06 single point (20 atoms, 32 k-points): 30 s on 16 vCPUs (Intel Xeon).", "HSE06 DFPT permittivity and Born charges with their ground state (20 atoms, 32 k-points, further k-points of its own for the field's response): 3.8 min on 16 vCPUs (Intel Xeon).", "Together these used 69 vCPU-minutes."]}}